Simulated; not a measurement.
{"material": "Cmcm Hf₃AlN(010) on P4₂/mnm IrO₂(100)", "family": "joints between two conductors", "design": {"substrate": "IrO2", "film": "Hf3AlN", "fit": 1}, "method": "One abrupt interface between two stoichiometric slabs in vacuum, at 0 K, with the film strained to the substrate. Indices are on the axes of each space group's standard setting. Each crystal was relaxed beforehand in r²SCAN+rVV10 in VASP. The learned potential PET-MAD ranked its faces and endings, and with D3 chose the arrangement, and but for magnetic metals and some other magnets set the film's thinning and inner displacements and each slab's far face, which DFT holds as they are. r²SCAN+rVV10 in our DFT code (PAW, 480 eV, dipole correction) relaxed up to 6 Å on each side of the interface, and the same atoms of each slab alone, for up to three pairs of endings. The values are those of the pair with the highest work of separation less the cost of its two cuts, which is the potential's less what the bare slabs gain in DFT.", "check_against_measurements": {"summary": "The works were compared with published values for 30 pairs. The 6 pairs of solid elements, whose values rest on estimated surface energies, were 0.27 J/m² off (root mean square), but the 24 of a metal on a carbide, nitride or boride, mostly measured as liquid drops and then raised by 28% (the median by which the solid metals' calculated surface energies exceed their liquids' measured surface tensions), were 1.3 J/m² too high on average, and their differences hardly beat predicting none (1.15 against 1.26 J/m²). The work functions of 41 faces, nearly all of elements, were 0.31 eV off, and 0.11 eV too low on average. Works between other compounds, and the distance, are unchecked. About a fifth of the library was added after this comparison: most of its magnets, ordered alloys and semimetals, every crystal of over 24 atoms, and those with Pr, Nd or a noble gas.", "properties": {"work of separation": {"bar": "missed, with an error in a change of 1.18 J/m², against a bar of 0.45 and 1.44 for predicting no change", "least_change_taken_as_resolved": "1.45 J/m²"}, "contact potential": {"bar": "missed, with an error in a change of 0.41 eV, against a bar of 0.30 and 0.82 for predicting no change", "least_change_taken_as_resolved": "0.45 eV"}}}, "warnings": ["Nothing tests how far the two crystals would react in time, or whether this interface could be grown. Other faces, endings or oxygen contents can give very different values."], "substrate": {"formula": "IrO2", "space_group": "P4_2/mnm", "lattice_lengths_A": [4.47, 4.47, 3.159], "face": "(100)", "cells_in_the_ending": 1, "outer_planes_before_relaxing": "O, Ir at 0.9 Å, O at 1.7 Å, O at 2.2 Å", "on_the_relaxed_bare_face": "each element's outermost atom lies at a depth of 0.0 Å for O and 0.9 Å for Ir", "bare_work_function_eV": 6.15}, "film": {"formula": "Hf3AlN", "space_group": "Cmcm", "lattice_lengths_A": [3.295, 11.325, 8.834], "face": "(010)", "cells_in_the_ending": 1, "outer_planes_before_relaxing": "Hf₂, Hf at 1.0 Å, N₂ at 1.5 Å, Hf at 1.9 Å", "on_the_relaxed_bare_face": "each element's outermost atom lies at a depth of 0.0 Å for Hf, 1.4 Å for N and 4.3 Å for Al", "note": "The lattice lengths are the unstrained crystal's, and the bare levels the strained film's.", "bare_work_function_eV": 4.39}, "fit": "1 cell of Hf₃AlN(010) on 2 of IrO₂(100), with [100] along [001], in 28.2 Å² and 66 atoms; the film is strained by +1.2% and −4.1% in the plane and +1.4% along its normal", "values": {"work_of_separation_J_per_m2": 6.91, "shortest_distance_across_A": 2.14, "contact_potential_eV": -1.76}, "standard_errors": {}, "definitions": {"work_of_separation_J_per_m2": "The energy to part the interface into two relaxed slabs, with the film still strained.", "shortest_distance_across_A": "The shortest distance between an atom of the substrate and one of the film.", "contact_potential_eV": "The film's work function less the substrate's, on the bare faces that join."}, "search": ["the learned potential PET-MAD, with D3's dispersion, relaxed 30 placings of 3 pairs of endings, and has a work of separation of 6.68 J/m² for this one", "IrO₂ ends, before relaxing and in one cell of its face, in O, Ir at 0.9 Å, O at 1.7 Å, O at 2.2 Å", "Hf₃AlN ends, before relaxing and in one cell of its face, in Hf₂, Hf at 1.0 Å, N₂ at 1.5 Å, Hf at 1.9 Å"], "other_endings": ["in the same DFT with Hf₃AlN ending in Al₂, Hf₂ at 1.4 Å, Hf at 2.4 Å, N₂ at 2.9 Å, which ranks 0.36 J/m² behind: contact potential −2.07 eV and work of separation 6.57 J/m², with a bare work function of 4.08 eV for Hf₃AlN and Al–O nearest across (its joined cell's furthest atom, of O, moved 1.73 Å; less sure, for a rearranged joined cell and the start of a reaction or of mixing)"], "bonding": "shortest distance across 2.14 Å (Hf–O, the film's atom first); contacts within 1.17 times their covalent radii and 0.7 Å of both atoms' shortest: Hf–O 31.9 per nm² at 2.14–2.54 Å, Hf–Ir 14.2 per nm² at 2.42–2.73 Å", "structure": {"cell_A": [[3.159, 0.0, 0.0], [0.0, 8.94, 0.0], [0.0, 0.0, 43.2]], "symbols": "O Ir O O Ir O O Ir O O Ir O O Ir O O Ir O O Ir O O Ir O O Ir O O Ir O O Ir O O Ir O Al Al Hf Hf Hf N N Hf Hf Hf Al Al Hf Hf Hf N N Hf Hf Hf Al Al Hf Hf Hf N N Hf Hf Hf", "substrate_atoms": 36, "positions_from_the_learned_potential_A": [[3.16, 1.66, 6.73], [1.58, 2.2, 7.74], [3.16, 3.12, 8.59], [1.58, 0.89, 9.14], [0.0, 0.01, 9.98], [1.58, 3.61, 10.85], [3.16, 1.38, 11.37], [1.58, 2.24, 12.24], [0.0, 3.09, 13.09], [1.58, 0.85, 13.62], [0.0, 0.02, 14.46], [1.58, 3.55, 15.39], [0.0, 1.37, 15.89], [1.58, 2.16, 16.82], [0.0, 2.82, 17.9], [1.58, 1.04, 18.57], [0.0, 8.88, 19.17], [1.58, 3.88, 20.08], [3.16, 6.13, 6.73], [1.58, 6.67, 7.74], [3.16, 7.59, 8.59], [1.58, 5.36, 9.14], [0.0, 4.48, 9.98], [1.58, 8.08, 10.85], [3.16, 5.85, 11.37], [1.58, 6.71, 12.24], [0.0, 7.56, 13.09], [1.58, 5.32, 13.62], [0.0, 4.44, 14.5], [1.58, 8.13, 15.29], [3.16, 5.86, 15.82], [1.58, 6.77, 16.63], [3.16, 7.65, 17.47], [1.58, 5.36, 17.95], [3.15, 4.78, 18.97], [1.58, 7.75, 19.81], [1.58, 8.85, 36.47], [3.15, 4.38, 36.23], [3.16, 6.99, 34.98], [0.0, 1.76, 34.98], [1.58, 4.38, 33.9], [1.58, 6.63, 33.5], [1.58, 2.13, 33.51], [1.58, 8.85, 33.03], [3.16, 6.29, 32.01], [0.0, 2.47, 32.01], [0.0, 8.85, 30.66], [1.58, 4.38, 30.58], [1.58, 6.95, 29.24], [1.58, 1.81, 29.24], [0.0, 4.38, 28.19], [0.0, 6.62, 27.75], [0.0, 2.14, 27.75], [0.0, 8.85, 27.31], [1.58, 6.29, 26.26], [1.58, 2.47, 26.26], [1.58, 8.9, 24.9], [0.01, 4.36, 24.8], [0.0, 6.92, 23.61], [0.0, 1.86, 23.47], [1.58, 4.28, 22.36], [1.58, 6.55, 22.12], [1.58, 2.07, 21.84], [1.58, 8.87, 21.71], [0.0, 6.55, 20.64], [3.16, 2.38, 20.2]], "relaxed_positions_A": [[3.16, 1.66, 6.73], [1.58, 2.2, 7.74], [3.16, 3.12, 8.59], [1.58, 0.89, 9.14], [0.0, 0.01, 9.98], [1.58, 3.61, 10.85], [3.16, 1.38, 11.37], [1.58, 2.24, 12.24], [0.0, 3.09, 13.09], [1.58, 0.85, 13.62], [0.0, 0.03, 14.46], [1.58, 3.55, 15.37], [-0.0, 1.37, 15.88], [1.58, 2.17, 16.81], [-0.0, 2.85, 17.87], [1.58, 1.13, 18.63], [0.0, 8.91, 19.15], [1.58, 3.83, 20.07], [3.16, 6.13, 6.73], [1.58, 6.67, 7.74], [3.16, 7.59, 8.59], [1.58, 5.36, 9.14], [0.0, 4.48, 9.98], [1.58, 8.08, 10.85], [3.16, 5.85, 11.37], [1.58, 6.71, 12.24], [0.0, 7.56, 13.09], [1.58, 5.32, 13.62], [-0.0, 4.44, 14.49], [1.58, 8.12, 15.28], [3.16, 5.85, 15.82], [1.58, 6.75, 16.62], [3.16, 7.65, 17.45], [1.58, 5.35, 17.98], [3.16, 4.77, 19.0], [1.58, 7.76, 19.74], [1.58, 8.88, 36.41], [3.15, 4.42, 36.18], [3.16, 7.03, 34.93], [0.0, 1.8, 34.93], [1.58, 4.41, 33.85], [1.58, 6.66, 33.45], [1.58, 2.16, 33.46], [1.58, 8.88, 32.98], [3.16, 6.32, 31.95], [0.0, 2.51, 31.95], [0.0, 8.88, 30.61], [1.58, 4.41, 30.53], [1.58, 6.98, 29.18], [1.58, 1.84, 29.19], [0.0, 4.41, 28.14], [0.0, 6.65, 27.7], [0.0, 2.18, 27.7], [0.0, 8.88, 27.26], [1.58, 6.32, 26.21], [1.58, 2.5, 26.21], [1.58, 8.9, 24.87], [0.0, 4.4, 24.76], [0.0, 6.95, 23.58], [0.0, 1.88, 23.42], [1.58, 4.29, 22.32], [1.58, 6.54, 22.06], [1.58, 2.02, 21.81], [1.58, 8.86, 21.67], [0.0, 6.6, 20.59], [3.16, 2.35, 20.19]], "largest_force_eV_per_A": 0.067}, "run_times": ["structure search with the learned potential PET-MAD and D3 (66 atoms): 220 s on 16 vCPUs (AMD EPYC).", "r²SCAN+rVV10 relaxation of a slab in our DFT code, 5 runs (30 to 66 atoms): 71 to 379 s each on 16 vCPUs (Intel Xeon).", "r²SCAN+rVV10 single point of a slab in our DFT code, 5 runs (30 to 66 atoms): 49 to 543 s each on 16 vCPUs (Intel Xeon)."]}